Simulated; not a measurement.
{"formula": "Sc2Fe3Co", "space_group": "R-3m", "property": "optical response and colour of a metal", "method": {"name": "r²SCAN", "program": "dft", "known_error": "In our tests on 21 metals, its reflectance near 633 nm missed the measured one by 4 percentage points in the median, but by 19 to 28 in copper, TiN and AuAl₂, and in an earlier test by 38 in VN."}, "notes": ["The spectrum is that of independent particles, without local fields or spin–orbit coupling. The free electrons' damping isn't calculated, but taken as 0.1 eV. The transitions between bands are smeared by 0.1 eV, and their lifetimes, which would smooth peaks and dips, are left out.", "A reflectance is a flat surface's at normal incidence, and the colour is that of its mirror reflection in daylight. They and ε are means over polarisations. The film is free-standing and has that mean ε, and the sunlight is AM1.5G. The sphere is far smaller than the wavelength, and a value for a range is a mean over photon energy.", "These are the figures of the magnetic order that is given, and can change much with that order. The plasma energy and colour can be far off if the moments are false.", "The lowest plasmon is taken as the first energy at which ε₁ rises through zero with an ε₂ under 2, or under 5 if that zero is sharp. The strongest peak of energy loss can lie far higher. Over 8 eV ε₁ often grazes zero, so the plasmon can be many eV wide, and another zero could have counted. Its energy hasn't been tested against measurement.", "The remaining notes are on the crystal's structure and ground state.", "r²SCAN can give a metal moments that are too large, or that the real one lacks, and can choose the wrong order."], "structure": {"cell": {"a": 4.996, "c": 12.058}, "sites": [["Sc", "6c", 0, 0, 0.3748], ["Fe", "9d", 0.5, 0, 0.5], ["Co", "3a", 0, 0, 0]], "relaxed_in": "r²SCAN", "starting_structure": "a calculated one from the Alexandria database"}, "values": {"unscreened_plasma_energy_of_free_electrons_eV": 3.65, "polarisation_of_plasmon_and_onset": "none, as they are those of the mean ε", "lowest_plasmon_eV": 9.05, "interband_onset_eV": null, "reflectance_percent": {"450 nm": 51, "550 nm": 57, "633 nm": 62, "650 nm": 63}, "permittivity_at_633_nm": {"ε1": -7.2, "ε2": 23}, "interband_ε2": {"0.5 eV": 29, "0.75 eV": 37, "1 eV": 54, "1.25 eV": 35, "1.5 eV": 38, "2 eV": 22, "3 eV": 15, "5 eV": 8.3}, "plasmonic_quality_−ε1/ε2_at_633_nm": 0.31, "colour_CIELAB": {"L*": 80, "a*": 2, "b*": 6, "C*": 6}, "sunlight_absorbed_by_an_opaque_piece_percent": 40, "daylight_through_a_10_nm_film_percent": 23, "width_of_hyperbolic_range_eV": 0.0, "absorption_of_a_small_sphere_in_water_um2_per_um3": {"400 to 700 nm": 15, "700 to 1350 nm": 3.7}, "mean_interband_ε2_from_800_to_2500_nm": 40}, "ground_state": {"method": "r²SCAN", "program": "dft", "energy_above_hull_meV_per_atom": 0, "magnetic_order": "ferrimagnetic"}, "notes_on_the_results": {"notes": ["The free electrons' plasma energy is 3.65 eV (3.6 across c and 3.7 along c). The mean ε₁ first rises through zero at 0.51 eV, but with an ε₂ of 39 that is too damped to count as a plasmon. The lowest zero that is sharp, or has little loss, is the plasmon at 9.05 eV.", "Up to 8 eV, the mean ε₂ of the transitions between bands has a local peak of 54 at 1.0 eV. It is already over 1 at 0.3 eV, the lowest energy that is looked at, so no onset is given. A clear window, in which it stays under 1 just above the plasmon, is looked for only where the plasmon lies under 5 eV.", "The absorption of a small sphere of it in water has no strong, clear peak between 0.5 and 5 eV, but rises to 64 μm² per μm³ by 5 eV. The sphere's plasmon needs ε₁ near −3.5 and a small ε₂.", "From 1.09 eV to 1.23 eV, ε₁ is negative for one polarisation and positive for another, and that is the widest of several such stretches. But to count as hyperbolic it has to be larger in size than ε₂ in both, and no such range is 0.05 eV wide. Within that stretch it comes nearest at 1.19 eV, where ε is 1.3 + 38i across c and −1.5 + 40i along c."]}, "run_times": {"this_property": ["r²SCAN single point with independent-particle optics (6 atoms, 1,024 k-points, 58 empty bands, spin-polarised): 28 min on 4 vCPUs (AMD EPYC)."]}}